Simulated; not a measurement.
{"formula": "La2Fe2I", "space_group": "P6_3/mmc", "property": "orbital make-up of the electronic states", "method": {"name": "r²SCAN+rVV10, with Löwdin's projections of the states", "program": "our DFT code", "known_error": "In our tests on 61 crystals, our DFT code and VASP agreed within 0.05 eV on a centre and 1 point on a share nine times in ten, but another choice of orbitals often changes a share by 10 to 60% of itself, and typically moves a centre by 0.1 eV, or by 0.3 for an early metal's d and 0.7 for a metal's p."}, "notes": ["Our DFT code projects the states on free atoms' orbitals, made orthogonal by Löwdin's method, and our own script averages over energy, so counts and shares are approximate.", "A shell's centre is the mean energy of the middle 80% of its filled states, over all its element's atoms, and its marks are the means around their 10% and 90% points. Its count includes its share of the bonds, so a formally empty shell has one too.", "Energies are from the Fermi level, and states are counted down to −12 eV, or −17 for La 5d and I 5p. A shell may have gaps between its marks, so its centre is a mean and needn't be a level. Weight in a distant band can pull a mark far out, and the centre too.", "Densities of states are of both spins, and are converged to about 5%, except beside narrow peaks and in dips. Those at the Fermi level are averaged over about 0.1 eV, so beside a steep edge they take in its tail.", "The rest of the states lies in shells that aren't named, such as most elements' outer s, or in no orbital, as between the atoms. Most metals' empty p shells aren't projected on, so their neighbours' counts and shares take in part of that weight.", "The d shell of La is wide enough to take in part of the neighbours' states, so its weight in the filled states and at the Fermi level can be too high.", "The f shell of La is empty in the free atom, so its count is mixed in from other states, and its weight in the filled states and at the Fermi level depends much on the projection.", "These states are calculated without spin–orbit coupling, which would split I 5p.", "The remaining notes are on the crystal's structure and ground state.", "A non-collinear magnetic order, of which none was calculated, may be lower.", "r²SCAN+rVV10 can give a metal moments that are too large, or that the real one lacks, and can choose the wrong order.", "r²SCAN puts the magnetic metals Cr, Fe and Co too low in energy beside many of their compounds, so this crystal's energy above the hull may be too high."], "caution": "The crystal's structure or ground state is in some doubt; see the notes after the results.", "structure": {"cell": {"a": 4.14, "c": 17.938}, "sites": [["La", "4e", 0, 0, 0.107], ["Fe", "4f", "1/3", "2/3", 0.5027], ["I", "2c", "1/3", "2/3", 0.25]], "relaxed_in": "r²SCAN+rVV10", "starting_structure": "a measured one from the Crystallography Open Database"}, "values": {"filled_shells": {"La 5d": {"electrons_per_atom": 2.3, "centre_eV": -2.07, "lower_mark_eV": -5.0, "upper_mark_eV": -0.5}, "La 4f": {"electrons_per_atom": 0.2, "centre_eV": -1.61, "lower_mark_eV": -4.0, "upper_mark_eV": -0.4}, "Fe 3d": {"electrons_per_atom": 6.8, "centre_eV": -2.29, "lower_mark_eV": -3.6, "upper_mark_eV": -0.6}, "I 5p": {"electrons_per_atom": 5.2, "centre_eV": -4.9, "lower_mark_eV": -5.8, "upper_mark_eV": -3.7}}, "states_at_the_fermi_level_per_eV_per_atom": 0.36, "mean_states_per_eV_per_atom_in_ranges_from_the_fermi_level": {"−1.5 to 0 eV": 0.96, "−0.3 to 0 eV": 0.44, "0 to 0.3 eV": 0.51, "0 to 1.5 eV": 1.05}, "shares_at_the_fermi_level_percent": {"Fe 3d": 42, "La 5d": 38, "La 4f": 3, "I 5p": 1, "the rest": 16}, "states_at_the_fermi_level_per_eV_per_atom_of_its_element": {"La 5d": 0.35, "La 4f": 0.03, "Fe 3d": 0.38, "I 5p": 0.013}}, "ground_state": {"method": "r²SCAN+rVV10", "program": "our DFT code", "energy_above_hull_meV_per_atom": 71, "magnetic_order": "antiferromagnetic"}, "notes_on_the_results": {"notes": ["Within 1.5 eV of the Fermi level the density of states, per eV and atom and averaged over about 0.1 eV, is highest (1.68) at −1.05 eV. It stays above half of that from −1.33 to −0.88 eV. Within 1.5 eV of the Fermi level it is lowest (0.36) at −0.10 eV.", "The remaining notes are on the crystal's structure and ground state.", "In its magnetic order, a distortion strains the crystal by up to 0.8% and shifts atoms by up to 0.01 Å, which is averaged out in the structure that is given."]}, "run_times": {"this_property": ["Our DFT code, r²SCAN+rVV10 single point with density of states (20 atoms, 135 k-points, 576-point k-mesh for the density of states, spin-polarised): 3.4 min on 16 vCPUs (AMD EPYC)."]}}